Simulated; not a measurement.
{"formula": "Y2PdPtGa4", "space_group": "Amm2", "property": "optical response and colour of a metal", "method": {"name": "r²SCAN", "program": "dft", "known_error": "In our tests on 21 metals, its reflectance near 633 nm missed the measured one by 4 percentage points in the median, but by 19 to 28 in copper, TiN and AuAl₂, and in an earlier test by 38 in VN."}, "notes": ["The spectrum is that of independent particles, without local fields or spin–orbit coupling. The free electrons' damping isn't calculated, but taken as 0.1 eV. The transitions between bands are smeared by 0.1 eV, and their lifetimes, which would smooth peaks and dips, are left out.", "A reflectance is a flat surface's at normal incidence, and the colour is that of its mirror reflection in daylight. They and ε are means over polarisations. The film is free-standing and has that mean ε, and the sunlight is AM1.5G. The sphere is far smaller than the wavelength, and a value for a range is a mean over photon energy.", "The lowest plasmon is taken as the first energy at which ε₁ rises through zero with an ε₂ under 2, or under 5 if that zero is sharp. The strongest peak of energy loss can lie far higher. Over 8 eV ε₁ often grazes zero, so the plasmon can be many eV wide, and another zero could have counted. Its energy hasn't been tested against measurement."], "values": {"unscreened_plasma_energy_of_free_electrons_eV": 4.28, "least_unscreened_plasma_energy_over_polarisations_eV": 3.84, "polarisation_of_plasmon_and_onset": "along b", "lowest_plasmon_eV": 14.08, "interband_onset_eV": null, "reflectance_percent": {"450 nm": 47, "550 nm": 51, "633 nm": 55, "650 nm": 55}, "permittivity_at_633_nm": {"ε1": -2.1, "ε2": 20}, "interband_ε2": {"0.5 eV": 32, "0.75 eV": 27, "1 eV": 22, "1.25 eV": 24, "1.5 eV": 27, "2 eV": 19, "3 eV": 13, "5 eV": 10}, "plasmonic_quality_−ε1/ε2_at_633_nm": 0.1, "colour_CIELAB": {"L*": 77, "a*": 2, "b*": 4, "C*": 4}, "sunlight_absorbed_by_an_opaque_piece_percent": 44, "daylight_through_a_10_nm_film_percent": 27, "width_of_hyperbolic_range_eV": 0.0, "absorption_of_a_small_sphere_in_water_um2_per_um3": {"400 to 700 nm": 16, "700 to 1350 nm": 5.8}, "mean_interband_ε2_from_800_to_2500_nm": 26}, "structure": {"cell": {"a": 6.597, "b": 4.384, "c": 10.131}, "sites": [["Y", "2a", 0, 0, 0], ["Y", "2b", 0.5, 0, 0.174], ["Pd", "2a", 0, 0, 0.2888], ["Pt", "2b", 0.5, 0, 0.8847], ["Ga", "4c", 0.195, 0, 0.7154], ["Ga", "4c", 0.3033, 0, 0.4573]], "relaxed_in": "r²SCAN", "starting_structure": "a calculated one from the Open Quantum Materials Database"}, "ground_state": {"method": "r²SCAN", "program": "dft", "energy_above_hull_meV_per_atom": 2, "magnetic_order": "none"}, "notes_on_the_results": {"notes": ["The free electrons' plasma energy is 4.28 eV (3.8 along a, 4.8 along b and 4.1 along c). The plasmon is given for light polarised along b, where the crystal conducts best. That polarisation's ε₁ first rises through zero at 1.59 eV, but with an ε₂ of 12 that is too damped to count as a plasmon. The lowest zero that is sharp, or has little loss, is the plasmon at 14.08 eV.", "Up to 8 eV, the mean ε₂ of the transitions between bands has local peaks of 28 at 1.4 eV and 7.2 at 7.1 eV. For light polarised along b, the ε₂ of the transitions between bands is already over 1 at 0.3 eV, the lowest energy that is looked at, so no onset is given. A clear window, in which it stays under 1 just above the plasmon, is looked for only where the plasmon lies under 5 eV.", "At 633 nm, by axis, ε is −6.3 + 22i along a, 3.9 + 15i along b and −3.8 + 24i along c. Depending on the polarisation, it reflects 61% along a, 45% along b and 59% along c, a contrast of 16 points.", "The absorption of a small sphere of it in water has no strong, clear peak between 0.5 and 5 eV, but rises to 51 μm² per μm³ by 5 eV. The sphere's plasmon needs ε₁ near −3.5 and a small ε₂.", "From 0.72 eV to 4.87 eV, ε₁ is negative for one polarisation and positive for another, and that is the widest of several such stretches. But to count as hyperbolic it has to be larger in size than ε₂ in both, and no such range is 0.05 eV wide. Within that stretch it comes nearest at 1.11 eV, where ε is 11 + 26i along a, −12 + 23i along b and 10 + 18i along c."]}, "run_times": {"this_property": ["r²SCAN single point with independent-particle optics (8 atoms, 480 k-points, 240-point k-mesh for the optics, 120 bands, k·p interpolation between the k-points): 1.7 min on 4 vCPUs (AMD EPYC)."]}}